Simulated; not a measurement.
{"formula": "YFe2Ga", "space_group": "Pmma", "property": "orbital make-up of the electronic states", "method": {"name": "r²SCAN, with Löwdin's projections of the states", "program": "our DFT code", "known_error": "In our tests on 61 crystals, our DFT code and VASP agreed within 0.05 eV on a centre and 1 point on a share nine times in ten, but another choice of orbitals often changes a share by 10 to 60% of itself, and typically moves a centre by 0.1 eV, or by 0.3 for an early metal's d and 0.7 for a metal's p."}, "notes": ["Our DFT code projects the states on free atoms' orbitals, made orthogonal by Löwdin's method, and our own script averages over energy, so counts and shares are approximate.", "A shell's centre is the mean energy of the middle 80% of its filled states, over all its element's atoms, and its marks are the means around their 10% and 90% points. Its count includes its share of the bonds, so a formally empty shell has one too.", "Energies are from the Fermi level, and states are counted down to −12 eV, or −17 for Y 4d, Ga 4s and Ga 4p. A shell may have gaps between its marks, so its centre is a mean and needn't be a level. Weight in a distant band can pull a mark far out, and the centre too.", "Densities of states are of both spins, and are converged to about 5%, except beside narrow peaks and in dips. Those at the Fermi level are averaged over about 0.1 eV, so beside a steep edge they take in its tail.", "The rest of the states lies in shells that aren't named, such as most elements' outer s, or in no orbital, as between the atoms. Most metals' empty p shells aren't projected on, so their neighbours' counts and shares take in part of that weight.", "The d shell of Y is wide enough to take in part of the neighbours' states, so its weight in the filled states and at the Fermi level can be too high.", "The remaining notes are on the crystal's structure and ground state.", "r²SCAN puts the magnetic metals Cr, Fe and Co too low in energy beside many of their compounds, so one that has been made can seem unstable, most of all where that element is among its competing phases.", "r²SCAN can give a metal moments that are too large, or that the real one lacks, and can choose the wrong order."], "values": {"filled_shells": {"Y 4d": {"electrons_per_atom": 2.2, "centre_eV": -2.28, "lower_mark_eV": -5.8, "upper_mark_eV": -0.4}, "Fe 3d": {"electrons_per_atom": 6.8, "centre_eV": -2.43, "lower_mark_eV": -4.2, "upper_mark_eV": -0.8}, "Ga 4s": {"electrons_per_atom": 1.3, "centre_eV": -6.75, "lower_mark_eV": -8.2, "upper_mark_eV": -3.0}, "Ga 4p": {"electrons_per_atom": 2.5, "centre_eV": -2.56, "lower_mark_eV": -5.3, "upper_mark_eV": -0.7}}, "states_at_the_fermi_level_per_eV_per_atom": 0.53, "mean_states_per_eV_per_atom_in_ranges_from_the_fermi_level": {"−1.5 to 0 eV": 0.92, "−0.3 to 0 eV": 0.54, "0 to 0.3 eV": 0.54, "0 to 1.5 eV": 0.69}, "shares_at_the_fermi_level_percent": {"Fe 3d": 45, "Y 4d": 27, "Ga 4p": 15, "Ga 4s": 2, "the rest": 11}, "states_at_the_fermi_level_per_eV_per_atom_of_its_element": {"Y 4d": 0.58, "Fe 3d": 0.48, "Ga 4s": 0.034, "Ga 4p": 0.32}}, "structure": {"cell": {"a": 5.022, "b": 3.951, "c": 6.903}, "sites": [["Y", "2e", 0.25, 0, 0.3181], ["Fe", "2b", 0, 0.5, 0], ["Fe", "2e", 0.25, 0, 0.9038], ["Ga", "2f", 0.25, 0.5, 0.6732]], "relaxed_in": "r²SCAN", "starting_structure": "a calculated one, made by putting other elements into a structure from the Materials Project or the Crystallography Open Database and relaxing it with the learned potential PET-OMat"}, "ground_state": {"method": "r²SCAN", "program": "our DFT code", "energy_above_hull_meV_per_atom": 87, "magnetic_order": "ferromagnetic"}, "notes_on_the_results": {"notes": ["Within 1.5 eV of the Fermi level the density of states, per eV and atom and averaged over about 0.1 eV, is highest (1.30) at −1.15 eV. Within 1.5 eV of the Fermi level it is lowest (0.51) at −0.10 eV."]}, "run_times": {"this_property": ["Our DFT code, r²SCAN single point with density of states (8 atoms, 315 k-points, 2,210-point k-mesh for the density of states, spin-polarised): 53 s on 16 vCPUs (AMD EPYC)."]}}